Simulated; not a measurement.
{"formula": "YScCo2Ge2", "space_group": "P-3m1", "property": "optical response and colour of a metal", "method": {"name": "r²SCAN", "program": "dft", "known_error": "In our tests on 21 metals, its reflectance near 633 nm missed the measured one by 4 percentage points in the median, but by 19 to 28 in copper, TiN and AuAl₂, and in an earlier test by 38 in VN."}, "notes": ["The spectrum is that of independent particles, without local fields or spin–orbit coupling. The free electrons' damping isn't calculated, but taken as 0.1 eV. The transitions between bands are smeared by 0.1 eV, and their lifetimes, which would smooth peaks and dips, are left out.", "A reflectance is a flat surface's at normal incidence, and the colour is that of its mirror reflection in daylight. They and ε are means over polarisations. The film is free-standing and has that mean ε, and the sunlight is AM1.5G. The sphere is far smaller than the wavelength, and a value for a range is a mean over photon energy. The dip is the lowest clear local minimum from 390 to 750 nm, and its place is only rough.", "These are the figures of the magnetic order that is given, and can change much with that order. The plasma energy and colour can be far off if the moments are false.", "The lowest plasmon is taken as the first energy at which ε₁ rises through zero with an ε₂ under 2, or under 5 if that zero is sharp. The strongest peak of energy loss can lie far higher. Over 8 eV ε₁ often grazes zero, so the plasmon can be many eV wide, and another zero could have counted. Its energy hasn't been tested against measurement.", "The remaining notes are on the crystal's structure and ground state.", "r²SCAN puts the magnetic metals Cr, Fe and Co too low in energy beside many of their compounds, so one that has been made can seem unstable, most of all where that element is among its competing phases.", "r²SCAN can give a metal moments that are too large, or that the real one lacks, and can choose the wrong order."], "structure": {"cell": {"a": 4.19, "c": 6.702}, "sites": [["Y", "1a", 0, 0, 0], ["Sc", "1b", 0, 0, 0.5], ["Co", "2d", "1/3", "2/3", 0.3428], ["Ge", "2d", "1/3", "2/3", 0.7234]], "relaxed_in": "r²SCAN", "starting_structure": "a calculated one from the Alexandria database"}, "values": {"unscreened_plasma_energy_of_free_electrons_eV": 3.71, "least_unscreened_plasma_energy_over_polarisations_eV": 3.11, "polarisation_of_plasmon_and_onset": "across c", "lowest_plasmon_eV": 16.03, "interband_onset_eV": null, "reflectance_percent": {"450 nm": 37, "550 nm": 43, "633 nm": 48, "650 nm": 49}, "permittivity_at_633_nm": {"ε1": 1.3, "ε2": 15}, "dip_in_reflectance": {"wavelength_nm": 480, "reflectance_percent": 36}, "interband_ε2": {"0.5 eV": 26, "0.75 eV": 22, "1 eV": 19, "1.25 eV": 16, "1.5 eV": 16, "2 eV": 14, "3 eV": 10, "5 eV": 9.6}, "colour_CIELAB": {"L*": 71, "a*": 2, "b*": 7, "C*": 7}, "sunlight_absorbed_by_an_opaque_piece_percent": 52, "daylight_through_a_10_nm_film_percent": 34, "width_of_hyperbolic_range_eV": 0.0, "absorption_of_a_small_sphere_in_water_um2_per_um3": {"400 to 700 nm": 16, "700 to 1350 nm": 6.9}, "mean_interband_ε2_from_800_to_2500_nm": 19}, "ground_state": {"method": "r²SCAN", "program": "dft", "energy_above_hull_meV_per_atom": 21, "magnetic_order": "ferromagnetic"}, "notes_on_the_results": {"notes": ["The free electrons' plasma energy is 3.71 eV (4.0 across c and 3.1 along c). The plasmon is given for light polarised across c, where the crystal conducts best. That polarisation's ε₁ first rises through zero at 1.19 eV, but with an ε₂ of 16 that is too damped to count as a plasmon. The lowest zero that is sharp, or has little loss, is the plasmon at 16.03 eV.", "Up to 8 eV, the mean ε₂ of the transitions between bands has a local peak of 13 at 3.6 eV. For light polarised across c, the ε₂ of the transitions between bands is already over 1 at 0.3 eV, the lowest energy that is looked at, so no onset is given. A clear window, in which it stays under 1 just above the plasmon, is looked for only where the plasmon lies under 5 eV.", "The absorption of a small sphere of it in water has no strong, clear peak between 0.5 and 5 eV, but rises to 46 μm² per μm³ by 5 eV. The sphere's plasmon needs ε₁ near −3.5 and a small ε₂.", "From 0.60 eV to 1.18 eV, ε₁ is negative for one polarisation and positive for another, and that is the widest of several such stretches. But to count as hyperbolic it has to be larger in size than ε₂ in both, and no such range is 0.05 eV wide. Within that stretch it comes nearest at 0.79 eV, where ε is −12 + 26i across c and 9.3 + 20i along c."]}, "run_times": {"this_property": ["r²SCAN single point with independent-particle optics (6 atoms, 1,152 k-points, 95 bands, k·p interpolation between the k-points, spin-polarised): 88 s on 4 vCPUs (AMD EPYC)."]}}